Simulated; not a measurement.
{"formula": "Pt(NH3)2(NO2)2", "space_group": "C2/m", "property": "refractive index and optical absorption", "method": {"name": "r²SCAN+rVV10 by independent particles, moved to HSE06's gap, without excitons, local fields, phonons or spin–orbit coupling", "program": "dft", "known_error": "In our tests on three crystals of molecules or rare-gas atoms the refractive index was 6 to 9% too high, partly because their relaxed cells are denser than the measured ones."}, "notes": ["If p, d or f levels of Pt form a band edge, spin–orbit coupling mixes them, which can brighten a weak or forbidden transition, though not one that parity forbids, and can shrink the spread between polarisations.", "If this gap lies between the filled and the empty d levels of Pt, excitations within that shell can absorb light far below it.", "The onsets rest on HSE06's gap, which is too narrow in such crystals, and leave out excitons, which lower a real edge and so take back much of that error, or reverse it. In our two tests, that gap lay 0.3 and 0.4 eV above the measured edge of absorption.", "Coordinates of k are in the reciprocal axes of the conventional cell.", "The remaining notes are on the crystal's structure and ground state.", "In a crystal of molecules, the gap in r²SCAN+rVV10 was typically 35 to 45% narrower than by G₀W₀ in our tests.", "With spin–orbit coupling a gap in r²SCAN+rVV10 is usually too narrow, so it needn't be nearer the real one than the gap without."], "caution": "Some of these results are doubtful; see the notes after them.", "structure": {"cell": {"a": 7.4, "b": 8.929, "c": 4.288, "beta": 96.98}, "sites": [["Pt", "2a", 0, 0, 0], ["O", "8j", 0.0987, 0.2949, 0.2039], ["N", "4g", 0, 0.2247, 0], ["N", "4i", 0.2493, 0, 0.2644], ["H", "4i", 0.3504, 0, 0.1223], ["H", "8j", 0.2333, 0.4072, 0.597]], "relaxed_in": "r²SCAN+rVV10", "starting_structure": "a calculated one from the Materials Project"}, "values": {"refractive_index_at_long_wavelengths": 1.83, "electronic_permittivity": 3.34, "refractive_index_at_589_nm": 1.87, "refractive_index_at_589_nm_by_polarisation": {"at 37° from a": 1.61, "at 44° from c": 1.99, "along b": 1.99}, "birefringence_at_long_wavelengths": 0.346, "birefringence_at_589_nm": 0.376, "abbe_number": 25, "onset_of_direct_absorption_at_1_per_μm_eV": 3.96, "onset_above_band_gap_eV": 0.21, "onset_of_direct_absorption_at_10_per_μm_eV": 5.04, "direct_absorption_at_589_nm_per_μm": 0, "efficiency_of_an_ideal_solar_cell_0.5_μm_thick_by_direct_absorption_percent": 0.0}, "measured": ["Measured on (Pt(NH3)4)(Pt(NO2)4) (phase not stated): refractive index 1.71 (single crystal, middle principal value).", "Measured on Pt(NH3)2(NO2)2 (phase not stated): refractive index 1.712 (single crystal, least principal value, isomer with NH3 trans to NO2).", "Measured on Pt(NH3)2(NO2)2 (phase not stated): refractive index 1.531 (at 589 nm, least principal value).", "Measured on Pt(NH3)2(NO2)2 (phase not stated): refractive index 1.742 (at 589 nm, middle principal value).", "Measured on Pt(NH3)2(NO2)2 (phase not stated): refractive index 1.779 (single crystal, at 589 nm, middle principal value, trans isomer)."], "ground_state": {"method": "r²SCAN+rVV10", "program": "dft", "energy_above_hull_meV_per_atom": 278, "magnetic_order": "none"}, "notes_on_the_results": {"notes": ["Every transition is moved up by 1.19 eV, which makes the least direct gap 3.91 eV, as in HSE06. The band gap in HSE06 is 3.75 eV, and without phonons nothing is absorbed between the two.", "The transition across r²SCAN+rVV10's least direct gap, at a point near k = (0, 0.11, 0.5), is weak: its Kane energy 2|p|²/m is 0.08 eV, as a mean over polarisations. The first transition at that point whose mean Kane energy is 1 eV or more lies 1.13 eV higher.", "Some polarisation reaches 1 per μm at 3.91 eV, and at 4.21 eV all of them do, a spread of 0.30 eV. The first polarisation lies at 36° from c and the last along b, 90° apart.", "Up to 11 eV, the mean ε₂, smoothed by 0.1 eV, has 5 peaks, of which the lowest in energy and the most prominent are 3.6 at 5.6 eV, 6.1 at 6.5 eV, 2.8 at 7.2 eV and 4.2 at 9.2 eV.", "Spin–orbit coupling, which is left out, narrows the least direct gap by 0.27 eV, and may move the onsets by as much.", "The remaining notes are on the crystal's structure and ground state.", "The crystal's relaxation began in space group C2 with 15 atoms in the primitive cell, and ended within 0.03 Å of the higher symmetry of space group C2/m."]}, "run_times": {"this_property": ["HSE06 single point with band energies (15 atoms, 75 k-points, bands at 8 k-points): 22 s on 16 vCPUs (AMD EPYC).", "r²SCAN+rVV10 single point with independent-particle optics (15 atoms, 120 k-points, 60-point k-mesh for the optics, 75 bands, k·p interpolation between the k-points): 36 s on 4 vCPUs (Intel Xeon).", "r²SCAN+rVV10 single point with independent-particle optics (15 atoms, 120 k-points, 1 k-point for the optics, 27 empty bands): 21 s on 4 vCPUs (Intel Xeon).", "Together these used 9.7 vCPU-minutes."]}}